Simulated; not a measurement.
{"series": "Permittivity and gap: perovskite ATiO₃ with 1 Sr for A and 1 Zr for Ti in 8 formula units, with its cations in a quasi-random order, stress-free", "what_changes": "A", "about": "These values are gathered from the members' own records, and the series may have further members that aren't given here. A pair of members is compared in the methods that have both. The methods disagree on it if two put it in opposite orders, each by more than any stated margin, and it's otherwise too close to tell if one is within that margin. Signs are counted likewise. A percentage is null where the mean size is within the margin. Agreement between methods doesn't show that they're right.", "quantities": [{"quantity": "1000 over the mean static permittivity", "methods_and_checks": [{"for": ["Ba"], "about": "DFT in VASP at 0 K, in small ordered cells, from structures that the learned potential PET-MAD proposed. Each functional has its own relaxations. A ferroelectric cell's permittivity is that of one frozen domain. So a dopant or strain that makes it more polar can lower it here, and yet raise it at room temperature, by bringing the Curie point nearer. No such permittivity has a check against measurements. Of the checks against measurements that bear on such cells, r²SCAN+rVV10 passed 2 and missed 3, as the members' records say. It missed the check of changes with doping and alloying. A doped cell is one arrangement in one shape of cell, either of which can decide the sign of a change."}, {"for": ["Ca"], "about": "DFT in VASP at 0 K, in small ordered cells, from structures that the learned potential PET-MAD proposed. Each functional has its own relaxations. A ferroelectric cell's permittivity is that of one frozen domain. So a dopant or strain that makes it more polar can lower it here, and yet raise it at room temperature, by bringing the Curie point nearer. No such permittivity has a check against measurements. Of the checks against measurements that bear on such cells, r²SCAN+rVV10 passed 2 and missed 3, as the members' records say. It missed the check of changes with doping and alloying. A doped cell is one arrangement in one shape of cell, either of which can decide the sign of a change. Undoped CaTiO₃'s permittivity in r²SCAN+rVV10 is about 290 to 590 along its axes, against a measured 170 at room temperature (quoted by Železný and others)."}], "members": [{"member": "Ba", "note": "By formal charges, its ions' shifts give a polarisation in µC/cm² of 21.3 in r²SCAN+rVV10, 21.6 in PBEsol and 18.4 in the LDA. Its own record lists a doubt.", "r²SCAN+rVV10": 23.0, "PBEsol": 20.8, "LDA": 16.7}, {"member": "Ca", "note": "By formal charges, its ions' shifts give a polarisation in µC/cm² of 8 in r²SCAN+rVV10, 8.4 in PBEsol and 6.5 in the LDA. Its own record lists a doubt.", "r²SCAN+rVV10": 6.7, "PBEsol": 7.4, "LDA": 5.2}], "agreement": {"margin": 0.4, "all methods": {"on_each_member's_sign": {"agree": 2, "disagree": 0}, "on_each_pair's_order": {"agree": 1, "disagree": 0}}, "PBEsol against r²SCAN+rVV10": {"on_each_member's_sign": {"agree": 2, "disagree": 0}, "on_each_pair's_order": {"agree": 1, "disagree": 0}, "mean_difference": -0.75, "mean_absolute_difference_as_percent_of_the_mean_size": 9.8, "mean_absolute_difference_in_changes_between_members_as_percent_of_their_mean_size": 17.8}, "LDA against r²SCAN+rVV10": {"on_each_member's_sign": {"agree": 2, "disagree": 0}, "on_each_pair's_order": {"agree": 1, "disagree": 0}, "mean_difference": -3.9, "mean_absolute_difference_as_percent_of_the_mean_size": 26.3, "mean_absolute_difference_in_changes_between_members_as_percent_of_their_mean_size": 29.4}}}, {"quantity": "the permittivity between fields of ±1 MV/cm along the most polarisable axis", "methods_and_checks": ["DFT in VASP at 0 K, in small ordered cells, from structures that the learned potential PET-MAD proposed. Each functional has its own relaxations. Of the checks against measurements that bear on such cells, r²SCAN+rVV10 passed none and missed 1, as the members' records say. A doped cell is one arrangement in one shape of cell, either of which can decide the sign of a change."], "members": [{"member": "Ba", "note": "Its own record lists a doubt.", "r²SCAN+rVV10": 45.2, "PBEsol": 50.6, "LDA": 118.0}, {"member": "Ca", "note": "Its own record lists a doubt.", "r²SCAN+rVV10": 169.0, "PBEsol": 180.0, "LDA": 143.0}], "agreement": {"margin": 4.3, "all methods": {"on_each_member's_sign": {"agree": 2, "disagree": 0}, "on_each_pair's_order": {"agree": 1, "disagree": 0}}, "PBEsol against r²SCAN+rVV10": {"on_each_member's_sign": {"agree": 2, "disagree": 0}, "on_each_pair's_order": {"agree": 1, "disagree": 0}, "mean_difference": 8.2, "mean_absolute_difference_as_percent_of_the_mean_size": 7.7, "mean_absolute_difference_in_changes_between_members_as_percent_of_their_mean_size": 4.5}, "LDA against r²SCAN+rVV10": {"on_each_member's_sign": {"agree": 2, "disagree": 0}, "on_each_pair's_order": {"agree": 1, "disagree": 0}, "mean_difference": 23.4, "mean_absolute_difference_as_percent_of_the_mean_size": 46.1, "mean_absolute_difference_in_changes_between_members_as_percent_of_their_mean_size": 79.8}}}, {"quantity": "the gap, in eV", "methods_and_checks": ["DFT in VASP at 0 K, in small ordered cells, from structures that the learned potential PET-MAD proposed. Each functional has its own relaxations, but for the hybrids and any G₀W₀, which are on the r²SCAN+rVV10 structures. Of the checks against measurements that bear on such cells, HSE06 passed 1 and missed none, as the members' records say. A doped cell is one arrangement in one shape of cell, either of which can decide the sign of a change."], "members": [{"member": "Ba", "note": "Its own record lists a doubt.", "r²SCAN+rVV10": 2.85, "PBEsol": 2.43, "LDA": 2.28, "HSE06": 3.97, "dielectric-dependent hybrid": 4.03}, {"member": "Ca", "note": "Its own record lists a doubt.", "r²SCAN+rVV10": 2.84, "PBEsol": 2.48, "LDA": 2.4, "HSE06": 4.02, "dielectric-dependent hybrid": 4.01}], "agreement": {"margin": 0.02, "all methods": {"on_each_member's_sign": {"agree": 2, "disagree": 0}, "on_each_pair's_order": {"agree": 0, "disagree": 0, "too_close_to_tell": 1}}, "PBEsol against r²SCAN+rVV10": {"on_each_member's_sign": {"agree": 2, "disagree": 0}, "on_each_pair's_order": {"agree": 0, "disagree": 0, "too_close_to_tell": 1}, "mean_difference": -0.39, "mean_absolute_difference_as_percent_of_the_mean_size": 13.7, "mean_absolute_difference_in_changes_between_members_as_percent_of_their_mean_size": null}, "LDA against r²SCAN+rVV10": {"on_each_member's_sign": {"agree": 2, "disagree": 0}, "on_each_pair's_order": {"agree": 0, "disagree": 0, "too_close_to_tell": 1}, "mean_difference": -0.505, "mean_absolute_difference_as_percent_of_the_mean_size": 17.8, "mean_absolute_difference_in_changes_between_members_as_percent_of_their_mean_size": null}, "HSE06 against r²SCAN+rVV10": {"on_each_member's_sign": {"agree": 2, "disagree": 0}, "on_each_pair's_order": {"agree": 0, "disagree": 0, "too_close_to_tell": 1}, "mean_difference": 1.15, "mean_absolute_difference_as_percent_of_the_mean_size": 40.4, "mean_absolute_difference_in_changes_between_members_as_percent_of_their_mean_size": null}, "dielectric-dependent hybrid against r²SCAN+rVV10": {"on_each_member's_sign": {"agree": 2, "disagree": 0}, "on_each_pair's_order": {"agree": 0, "disagree": 0, "too_close_to_tell": 1}, "mean_difference": 1.18, "mean_absolute_difference_as_percent_of_the_mean_size": 41.3, "mean_absolute_difference_in_changes_between_members_as_percent_of_their_mean_size": null}}}]}